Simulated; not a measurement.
{"formula": "Hf2MnIr", "space_group": "P4/mmm", "property": "plasma frequency and Fermi velocity", "method": {"name": "r²SCAN", "program": "The DFT code and BoltzTraP2 26.3.1", "known_error": "In our tests on 28 metals, its plasma frequencies missed the measured ones by 13% in the median and were mostly too high, most of all in the magnets Fe and FeSn, at 1.7 and 2.6 times the measured."}, "notes": ["BoltzTraP2 interpolated the bands from 1800 irreducible k-points. The sums over the Fermi surface are at 300 K, without spin–orbit coupling. The plasma frequency is Drude's, unscreened. All electrons are taken to have one mean free path λ, which isn't calculated. Correlations that make electrons heavier are left out."], "caution": "The crystal's structure or ground state is in some doubt; see the notes after the results.", "values": {"plasma_frequency_eV": 2.66, "rms_fermi_velocity_1e5_m_per_s": 4.38, "resistivity_times_mean_free_path_1e-16_ohm_m2": 33.8, "lowest_plasma_frequency_eV": 2.09, "highest_plasma_frequency_eV": 2.91, "resistivity_times_mean_free_path_along_best_axis_1e-16_ohm_m2": 27.9, "resistivity_times_mean_free_path_along_worst_axis_1e-16_ohm_m2": 58.6}, "structure": {"cell": {"a": 3.198, "c": 6.406}, "sites": [["Hf", "2g", 0, 0, 0.2373], ["Mn", "1c", 0.5, 0.5, 0], ["Ir", "1d", 0.5, 0.5, 0.5]], "relaxed_in": "r²SCAN", "starting_structure": "a calculated one from the Open Quantum Materials Database"}, "ground_state": {"method": "r²SCAN", "program": "dft", "energy_above_hull_meV_per_atom": 57, "magnetic_order": "none"}, "notes_on_the_results": {"notes": ["The plasma frequency is 2.91 eV in the ab plane and 2.09 along c, with a root mean square of 2.66. On their own k-mesh, these sums have 0.23 states per eV and atom at the Fermi level.", "The resistivity times λ is 27.9 × 10⁻¹⁶ Ω m² in the ab plane and 58.6 along c, with a harmonic mean of 33.8.", "The remaining notes are on the crystal's structure and ground state.", "Another structure of this formula, one from the Materials Project in space group Fm-3m, lies 17 meV per atom below the crystal."]}, "run_times": {"this_property": ["r²SCAN single point with band energies, 6 runs (4 atoms, 648 k-points): from 13 s (bands at 288 k-points) to 38 s (bands at 671 k-points) on 4 vCPUs (Intel Xeon), summing to 2.6 min.", "r²SCAN single point with band energies, 2 runs (4 atoms, 648 k-points, bands at 900 k-points): 7 s each on 16 vCPUs (AMD EPYC).", "BoltzTraP2, band interpolation and Boltzmann transport, 4 runs (4 atoms, 5 bands): from 6 s (108 irreducible k-points) to 30 s (1,800 irreducible k-points) on 4 vCPUs (AMD EPYC), summing to 59 s.", "Together these used 18 vCPU-minutes."]}}